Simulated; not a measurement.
{"formula": "NiCu7", "space_group": "Fm-3m", "property": "orbital make-up of the electronic states", "method": {"name": "r²SCAN, with Löwdin's projections of the states", "program": "our DFT code", "known_error": "In our tests on 61 crystals, our DFT code and VASP agreed within 0.05 eV on a centre and 1 point on a share nine times in ten, but another choice of orbitals often changes a share by 10 to 60% of itself, and typically moves a centre by 0.1 eV, or by 0.3 for an early metal's d and 0.7 for a metal's p."}, "notes": ["Our DFT code projects the states on free atoms' orbitals, made orthogonal by Löwdin's method, and our own script averages over energy, so counts and shares are approximate.", "A shell's centre is the mean energy of the middle 80% of its filled states, over all its element's atoms, and its marks are the means around their 10% and 90% points. Its count includes its share of the bonds, so a formally empty shell has one too.", "Energies are from the Fermi level, and states are counted down to −12 eV. A shell may have gaps between its marks, so its centre is a mean and needn't be a level. Weight in a distant band can pull a mark far out, and the centre too.", "Densities of states are of both spins, and are converged to about 5%, except beside narrow peaks and in dips. Those at the Fermi level are averaged over about 0.1 eV, so beside a steep edge they take in its tail."], "caution": "Some of these results are doubtful; see the notes after them.", "values": {"filled_shells": {"Ni 3d": {"electrons_per_atom": 9.0, "centre_eV": -1.38, "lower_mark_eV": -3.6, "upper_mark_eV": -0.6}, "Cu 3d": {"electrons_per_atom": 9.8, "centre_eV": -2.95, "lower_mark_eV": -4.5, "upper_mark_eV": -1.5}}, "states_at_the_fermi_level_per_eV_per_atom": 0.3, "mean_states_per_eV_per_atom_in_ranges_from_the_fermi_level": {"−1.5 to 0 eV": 1.05, "−0.3 to 0 eV": 0.42, "0 to 0.3 eV": 0.25, "0 to 1.5 eV": 0.28}, "shares_at_the_fermi_level_percent": {"Cu 3d": 29, "Ni 3d": 22, "the rest": 49}, "states_at_the_fermi_level_per_eV_per_atom_of_its_element": {"Ni 3d": 0.52, "Cu 3d": 0.099}}, "structure": {"cell": {"a": 7.119}, "sites": [["Ni", "4a", 0, 0, 0], ["Cu", "4b", 0.5, 0.5, 0.5], ["Cu", "24d", 0, 0.25, 0.25]], "relaxed_in": "r²SCAN", "starting_structure": "a calculated one from the Alexandria database"}, "ground_state": {"method": "r²SCAN", "program": "our DFT code", "energy_above_hull_meV_per_atom": 6, "magnetic_order": "none"}, "notes_on_the_results": {"notes": ["Within 1.5 eV of the Fermi level the density of states, per eV and atom and averaged over about 0.1 eV, is highest (2.06) at −0.95 eV. It stays above half of that from −1.23 to −0.68 eV. Within 1.5 eV of the Fermi level it is lowest (0.22) at the upper end of that range.", "The rest of the states lies in shells that aren't named, such as most elements' outer s, or in no orbital, as between the atoms. At the Fermi level it is so large that the named shells are a poor description. Most metals' empty p shells aren't projected on, so their neighbours' counts and shares take in part of that weight."]}, "run_times": {"this_property": ["Our DFT code, r²SCAN single point with density of states (8 atoms, 9×9×9 k-mesh, 16×16×16 k-mesh for the density of states): 26 s on 4 vCPUs (AMD EPYC)."]}}